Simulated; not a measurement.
{"step": "Pt(MeCp)(CH3)3* → Pt(MeCp)(CH3)2* + CH3*", "abbreviations": {"MeCp": "methylcyclopentadienyl, C6H7"}, "face": "PtSi(011)", "about": "Part of a network of reactions for the thermal atomic layer deposition of PtSi on itself. The slab was cut from the crystal at rev-vdW-DF2's lattice (a = 5.657, b = 3.626, c = 5.967 Å), and is 8.2 Å thick, with its lowest 50% of atoms held and Si outermost. In rev-vdW-DF2 it had the lowest surface energy of 37 endings of 9 low-index faces that aren't polar, each in its smallest cell, at chemical potentials midway between those of the film's equilibria with its two neighbouring solids. In rev-vdW-DF2's tests of this slab with Cl, CO and an adatom, a finer k-mesh than the energies' moved an energy of adsorption by up to 0.02 eV (1.4%), and more held layers by 0.11 eV (9.7%), where the percentages are of those energies' mean size.", "method": "Plane-wave PAW DFT in our DFT code. rev-vdW-DF2 made the structures and vibrations, from starts that learned potentials proposed, and r²SCAN+rVV10, optB88-vdW and RPBE are single points on those structures. optB88-vdW is close kin to rev-vdW-DF2, so their agreement shows little, and RPBE has no dispersion, so it binds large fragments too weakly. A star marks what is adsorbed. Each fragment is alone in its cell on a clean face, where a film that grows is crowded and rough. Energies are electronic, with no zero-point energy unless they say so. The slab is Pt48Si48, with its lowest 48 atoms held, in a cell of 1.58 nm² by 27.5 Å, with a dipole correction. Its k-mesh is 2×2 shifted for structures and 2×2 shifted for energies, which are extrapolated from a Gaussian smearing of 0.2 eV. Each energy had a search for lower electronic states. rev-vdW-DF2's also tested for a magnet, and the other methods have spin only where it found one. Wavenumbers are with the slab held still, so by the reduced mass the stretch of a bond to one of its atoms is too low, by up to about half where that atom is much the lighter. Reactants and products are each at their lowest found, and apart, from runs that aren't among those timed here. For a metal complex that any cycle doses, a whole silane, H2, O2, O3 and N2O, that is only among the forms in which it lands from the gas. Free molecules and solids were relaxed in rev-vdW-DF2 too, in cells and meshes of their own, and each method has one cutoff for them and the slab. Atoms count as bonded within 1.22 times the sum of their covalent radii plus 0.1 Å, and hollows of different stacking aren't told apart.", "search": "The learned potential PET-MAD began 18 scans and 40 guesses with the bonds half made, and refined the lowest, which it also tried at 24 other places. Another learned potential climbed from 32 copies of the lowest tops. DFT tried 4 of the lowest paths, and a lower one may exist. Moves between sites and conformers are taken to be faster than the step. One calculator jumped between all these structures, which is the likely cause of any warning on its trajectory's energy.", "known_errors": ["Against 15 barriers of small molecules on Ru, Rh, Ir and NiAl, derived from measurements (three are those of functionals that match molecular beams, one of them RPBE), the mean absolute error was 0.41 eV (46% of the mean size) in rev-vdW-DF2, 0.50 (55%) in r²SCAN+rVV10, 0.35 (39%) in optB88-vdW and 0.16 (18%) in RPBE. On average rev-vdW-DF2 put the 7 from the gas 0.56 eV (77%) too low, the 5 splittings on the surface 0.29 eV (31%) too low and the 3 recombinations 0.28 eV (22%) too high. In rev-vdW-DF2, 29 differences between them of over 0.2 eV (0.87 on average) were 58% off, and 86% had the right sign. So rev-vdW-DF2 missed our pass mark (0.2 eV and 25%, with differences under 50% off and 85% right in sign). RPBE met it. Trends between faces are barely tested. No measured case had a halogen, a precursor or a large ligand, or was on Mo or a silicide.", "In all 26 whole reactions that were checked against tabulated enthalpies (of metal halides, carbonyls and RuO₄), all four methods put the way from the gaseous precursor to the film too far uphill, by a mean 1.6 to 1.9 eV a molecule (47% to 57% of the mean size). Their spread doesn't show this error, and how it's shared among the steps is unknown.", "A random 162 steps were searched again on PET-MAD alone, about three times as hard and from another seed. In rev-vdW-DF2 its top was over 0.1 eV lower (about 14% of a typical barrier) in 24, and that much higher in 11. Only 10 of the lower ones were converged saddles that lead to the products, and those were at most 0.5 eV lower.", "As a test of the program alone, VASP made r²SCAN+rVV10 single points on the same structures for 1099 steps of smaller fragments without spin. Its barriers differed from our DFT code's by a mean 0.004 eV (0.6% of their mean size), and by at most 0.03."], "outcome": "The top is a saddle that was converged on DFT's forces, with a negative curvature along its mode. DFT relaxations from its two sides gave the structures before and after it. Those could stop at 0.05 eV/Å, so either may be a shelf and no true minimum.", "top_above_the_reactants_eV": {"rev-vdW-DF2": 0.6, "r²SCAN+rVV10": 0.65, "optB88-vdW": 0.55, "RPBE": 0.7, "range": "0.15 eV, 24% of their mean size (0.10 eV without RPBE)"}, "top_above_the_free_molecule_eV": {"rev-vdW-DF2": -0.42, "r²SCAN+rVV10": -0.61, "optB88-vdW": -0.57, "RPBE": 0.77, "range": "1.38 eV, 233% of their mean size (0.19 eV without RPBE)", "signs": "differ, but only by RPBE's"}, "reaction_energy_eV": {"rev-vdW-DF2": -2.87, "r²SCAN+rVV10": -3.25, "optB88-vdW": -2.82, "RPBE": -2.16, "range": "1.09 eV, 39% of their mean size (0.43 eV without RPBE)", "signs": "agree"}, "rates": {"about": "By transition-state theory, at kT/h over the highest in free energy of the top and the two sides, with no tunnelling, diffusion or count of equivalent paths. Where two fragments meet, a constant is per site, and is to be multiplied by both coverages. The adsorbate's atoms vibrate harmonically on a rigid slab, with imaginary modes and those under 50 cm⁻¹ raised to that, which understates the entropy of what is loosely bound.", "°C": [200, 300, 400], "forward": {"rev-vdW-DF2_zero_point_change_to_the_top_eV": -0.06, "rev-vdW-DF2_prefactor_over_the_top_at_300_°C_per_s": "4.7e+12", "log10_rate_constant_per_s": {"rev-vdW-DF2": [6.9, 7.9, 8.7], "r²SCAN+rVV10": [6.4, 7.6, 8.4], "optB88-vdW": [7.5, 8.4, 9.1], "RPBE": [5.8, 7.1, 7.9], "range": [1.7, 1.3, 1.2], "range_without_RPBE": [1.1, 0.8, 0.7]}}, "backward": {"rev-vdW-DF2_zero_point_change_to_the_top_eV": -0.04, "rev-vdW-DF2_prefactor_over_the_top_at_300_°C_per_s": "7.9e+13", "log10_rate_constant_per_s": {"rev-vdW-DF2": [-22.7, -16.3, -11.7], "r²SCAN+rVV10": [-27.2, -19.9, -14.9], "optB88-vdW": [-21.6, -15.3, -10.9], "RPBE": [-16.2, -10.9, -7.1], "range": [11.0, 9.0, 7.8], "range_without_RPBE": [5.6, 4.6, 4.0]}}, "from_the_gas": {"about": "Of an ideal gas that is trapped at every collision, and then either leaves or takes this step, on 15 sites a nm².", "collisions_per_site_and_s_at_10_Pa": [4500.0, 4100.0, 3800.0], "log10_chance_per_collision": {"rev-vdW-DF2": [-1.2, -1.8, -2.3], "r²SCAN+rVV10": [0.0, -0.4, -0.9], "optB88-vdW": [-0.1, -0.6, -1.1], "RPBE": [-13.8, -12.3, -11.2], "range": [13.8, 11.9, 10.3], "range_without_RPBE": [1.2, 1.4, 1.4]}}}, "in_rev-vdW-DF2": {"apart": {"Pt(MeCp)(CH3)3*": "C to 1 Si", "Pt(MeCp)(CH3)2*": "Pt to 2 Pt and 1 Si; C to 1 Si (×2)", "CH3*": "C to 1 Si"}, "along_the_path": {"before": {"eV_against_the_top_on_the_structures_mesh": -0.35, "parting_Pt1–C6_Å": 2.06, "bonded": "C to 1 Si"}, "top": {"eV_against_the_top_on_the_structures_mesh": 0.0, "parting_Pt1–C6_Å": 2.33, "bonded": "C to 1 Si"}, "after": {"eV_against_the_top_on_the_structures_mesh": -1.98, "parting_Pt1–C6_Å": 6.83, "bonded": "C to 1 Si (×2)"}}, "at_the_top": {"bonds_to_the_slab_Å": {"C19–Si(s)": [2.01]}, "own_bonds_Å": {"Pt1–C2": 2.04, "Pt1–C6": 2.33, "Pt1–C10": 2.06, "C14–C18": 1.49, "C18–C19": 1.5, "Pt1–C21": 2.3, "C19–C21": 1.5, "Pt1–C23": 2.22, "C21–C23": 1.4, "C18–C25": 1.38, "C23–C25": 1.46}, "bader_charge_e": -0.3, "bader_charges_e": {"Pt1": 0.38, "C2": -0.05, "C6": -0.17, "C10": -0.14, "C14": 0.02, "C18": -0.03, "C19": -0.53, "C21": -0.1, "C23": -0.08, "C25": -0.07}, "work_function_eV": {"clean": 5.07, "with_it": 4.27}, "largest_move_of_a_slab_atom_Å": 0.11, "wavenumbers_cm-1": "313i 19 34 50 57 64 92 97 115 127 141 143 156 165 170 197 211 227 232 309 326 369 537 550 563 609 629 750 770 801 808 810 823 833 842 849 870 879 896 937 981 1004 1012 1061 1075 1141 1197 1209 1224 1252 1325 1332 1348 1360 1394 1396 1404 1406 1411 1418 1420 1514 2860 2912 2916 2932 2952 2979 2989 3008 3019 3023 3036 3079 3115 3127 3149 3168", "structure_Å": "Pt1 0.00 0.00 3.86; C2 -0.81 -1.70 4.65; H3 -0.70 -2.51 3.91; H4 -1.87 -1.56 4.91; H5 -0.24 -1.94 5.56; C6 -1.65 -0.24 2.23; H7 -1.65 0.81 1.95; H8 -1.08 -0.96 1.62; H9 -2.49 -0.62 2.80; C10 -1.42 1.16 4.81; H11 -1.49 2.12 4.28; H12 -2.41 0.70 4.84; H13 -1.08 1.34 5.84; C14 2.29 2.92 2.51; H15 1.35 3.33 2.09; H16 3.07 3.17 1.77; H17 2.51 3.45 3.44; C18 2.20 1.46 2.73; C19 1.80 0.45 1.68; H20 0.88 0.78 1.15; C21 1.64 -0.81 2.47; H22 1.44 -1.79 2.02; C23 2.13 -0.62 3.76; H24 2.38 -1.40 4.48; C25 2.43 0.80 3.92; H26 2.77 1.27 4.84; Si(s) 2.82 0.17 -0.02"}}, "notes": ["Pt(MeCp)(CH3)3* is taken as it lands from the gas, with no full bond from its Pt to the slab. A form with one may be much lower, and may be the one in which it lands on another face."], "run_times": ["a search for a fragment's poses with the learned potential PET-MAD (122 atoms): 1,236 s on 16 vCPUs (AMD EPYC).", "a search for a step's saddles with the learned potential PET-MAD (122 atoms): 2,032 s on 16 vCPUs (AMD EPYC).", "rev-vdW-DF2 search for a saddle and its ends in our DFT code, with the learned potential PET-MAD choosing the steps, 2 runs (122 atoms): 3,600 to 11,710 s each on 16 vCPUs (Intel Xeon).", "rev-vdW-DF2 relaxation of a slab in our DFT code (96 atoms): 43 s on 16 vCPUs (AMD EPYC).", "rev-vdW-DF2 single point on a slab in our DFT code, with a search for lower electronic states, 3 runs (96 to 122 atoms): 36 to 1,078 s each on 16 vCPUs (AMD EPYC, Intel Xeon).", "r²SCAN+rVV10 single point on a slab in our DFT code, with a search for lower electronic states, 2 runs (96 to 122 atoms): 139 to 209 s each on 16 vCPUs (AMD EPYC).", "optB88-vdW single point on a slab in our DFT code, with a search for lower electronic states, 2 runs (96 to 122 atoms): 39 to 110 s each on 16 vCPUs (AMD EPYC, Intel Xeon).", "RPBE single point on a slab in our DFT code, with a search for lower electronic states, 2 runs (96 to 122 atoms): 25 to 144 s each on 16 vCPUs (AMD EPYC, Intel Xeon).", "searches for saddles and their ends with a learned potential, and not DFT (122 atoms): 34 s on one shared H100.", "rev-vdW-DF2 force constants of an adsorbate by finite differences in our DFT code, 5 runs (122 atoms): 913 to 2,188 s each on 16 vCPUs (AMD EPYC, Intel Xeon)."]}